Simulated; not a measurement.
{"formula": "Na2BeGeAs2", "space_group": "P3m1", "property": "refractive index and optical absorption", "method": {"name": "r²SCAN by independent particles, moved to HSE06's gap, without excitons, local fields, phonons or spin–orbit coupling", "program": "dft", "known_error": "In our tests on 54 crystals with direct gaps over 1.2 eV, it missed the refractive index measured below the gap by 3% on average, while Abbe numbers were about a quarter too high, and absorption near the edge was often only half the measured."}, "notes": ["The onsets share the error of HSE06's gap. In our tests on 150 semiconductors to which it gave 1 to 4 eV, HSE06 missed the measured gap by 0.3 eV on average, and was up to about 1 eV too narrow in ionic ones.", "The remaining notes are on the crystal's structure and ground state.", "The gap in r²SCAN is typically 20 to 30% too narrow, by our tests."], "caution": "Some of these results are doubtful; see the notes after them.", "structure": {"cell": {"a": 3.793, "c": 10.25}, "sites": [["Na", "1a", 0, 0, 0], ["Na", "1a", 0, 0, 0.4392], ["Be", "1b", "1/3", "2/3", 0.2179], ["Ge", "1c", "2/3", "1/3", 0.6711], ["As", "1b", "1/3", "2/3", 0.791], ["As", "1c", "2/3", "1/3", 0.2192]], "relaxed_in": "r²SCAN", "starting_structure": "a calculated one from the Open Quantum Materials Database"}, "values": {"refractive_index_at_long_wavelengths": 3.01, "electronic_permittivity": 9.07, "refractive_index_at_589_nm": 3.88, "refractive_index_at_589_nm_by_polarisation": {"across c": 4.13, "along c": 3.32}, "birefringence_at_long_wavelengths": 0.469, "birefringence_at_589_nm": 0.813, "abbe_number": null, "onset_of_direct_absorption_at_1_per_μm_eV": 1.83, "onset_above_band_gap_eV": 0.26, "onset_of_direct_absorption_at_10_per_μm_eV": 2.21, "direct_absorption_at_589_nm_per_μm": 6.8, "efficiency_of_an_ideal_solar_cell_0.5_μm_thick_by_direct_absorption_percent": 21.7}, "ground_state": {"method": "r²SCAN", "program": "dft", "energy_above_hull_meV_per_atom": 17, "magnetic_order": "none"}, "notes_on_the_results": {"notes": ["Every transition is moved up by 0.18 eV, which makes the least direct gap 1.76 eV, as in HSE06. The band gap in HSE06 is 1.57 eV, and without phonons nothing is absorbed between the two.", "The transition across r²SCAN's least direct gap, at A, is allowed: its Kane energy 2|p|²/m is 10.21 eV, as a mean over polarisations (15 across c and 0.00 along c). That is summed over the 2 transitions within about 0.03 eV of the lowest. Another strong transition lies only 0.12 eV higher, and isn't counted.", "Some polarisation reaches 1 per μm at 1.81 eV, and at 1.96 eV all of them do, a spread of 0.15 eV. By axis, it is first reached at 1.81 eV across c and 1.96 eV along c.", "Up to 9 eV, the mean ε₂, smoothed by 0.1 eV, has peaks of 14 at 3.5 eV and 13 at 5.6 eV.", "Light of 589 nm lies above the direct gap, so the index there is the real part of a complex one, which we haven't tested and which can change fast with the wavelength. The mean index rises by 0.5635 from 656 to 486 nm, for an Abbe number of 5.1, which doesn't count, since the crystal absorbs at or near those wavelengths.", "Sunlight (AM1.5G) offers 26.5 mA/cm² above the band gap of 1.57 eV, of which a film 500 nm thick on a mirror, with no reflection at its front, absorbs 18.7 by direct transitions. With only the radiative loss of a perfect absorber with that gap, a film's efficiency would be 21.7%.", "Spin–orbit coupling, which is left out, narrows the band gap by 0.05 eV, and may move the onsets by as much."]}, "run_times": {"this_property": ["HSE06 single point with band energies (6 atoms, 144 k-points, bands at 6 k-points): 33 s on 16 vCPUs (Intel Xeon).", "r²SCAN single point with independent-particle optics (6 atoms, 144 k-points, 57 bands, k·p interpolation between the k-points): 30 s on 4 vCPUs (Intel Xeon).", "r²SCAN single point with independent-particle optics (6 atoms, 144 k-points, 1 k-point for the optics, 11 empty bands): 9 s on 4 vCPUs (Intel Xeon).", "Together these used 11 vCPU-minutes."]}}